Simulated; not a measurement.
{"material": "P-6m2 WC(10-10) on I4/mcm Co₂B(101)", "family": "joints between two conductors", "design": {"substrate": "Co2B", "film": "WC", "fit": 1}, "method": "One abrupt interface between two stoichiometric slabs in vacuum, at 0 K, with the film strained to the substrate. Indices are on the axes of each space group's standard setting. Each crystal was relaxed beforehand in r²SCAN+rVV10 in VASP. The learned potential PET-MAD ranked its faces and endings, and with D3 chose the arrangement, and but for magnetic metals and some other magnets set the film's thinning and inner displacements and each slab's far face, which DFT holds as they are. r²SCAN+rVV10 in our DFT code (PAW, 480 eV, dipole correction) relaxed up to 6 Å on each side of the interface, and the same atoms of each slab alone, for up to three pairs of endings. The values are those of the pair with the highest work of separation less the cost of its two cuts, which is the potential's less what the bare slabs gain in DFT.", "check_against_measurements": {"summary": "The works were compared with published values for 30 pairs. The 6 pairs of solid elements, whose values rest on estimated surface energies, were 0.27 J/m² off (root mean square), but the 24 of a metal on a carbide, nitride or boride, mostly measured as liquid drops and then raised by 28% (the median by which the solid metals' calculated surface energies exceed their liquids' measured surface tensions), were 1.3 J/m² too high on average, and their differences hardly beat predicting none (1.15 against 1.26 J/m²). The work functions of 41 faces, nearly all of elements, were 0.31 eV off, and 0.11 eV too low on average. Works between other compounds, and the distance, are unchecked. About a fifth of the library was added after this comparison: most of its magnets, ordered alloys and semimetals, every crystal of over 24 atoms, and those with Pr, Nd or a noble gas.", "properties": {"work of separation": {"bar": "missed, with an error in a change of 1.18 J/m², against a bar of 0.45 and 1.44 for predicting no change", "least_change_taken_as_resolved": "1.45 J/m²"}, "contact potential": {"bar": "missed, with an error in a change of 0.41 eV, against a bar of 0.30 and 0.82 for predicting no change", "least_change_taken_as_resolved": "0.45 eV"}}}, "warnings": ["Nothing tests how far the two crystals would react in time, or whether this interface could be grown. Other faces, endings or oxygen contents can give very different values."], "substrate": {"formula": "Co2B", "space_group": "I4/mcm", "lattice_lengths_A": [4.914, 4.914, 4.244], "face": "(101)", "cells_in_the_ending": 1, "outer_planes_before_relaxing": "CoB, Co at 0.5 Å, CoB at 1.7 Å, Co at 2.1 Å", "on_the_relaxed_bare_face": "each element's outermost atom lies at a depth of 0.0 Å for Co and 0.3 Å for B", "bare_work_function_eV": 4.51}, "film": {"formula": "WC", "space_group": "P-6m2", "lattice_lengths_A": [2.905, 2.905, 2.833], "face": "(10-10)", "cells_in_the_ending": 1, "outer_planes_before_relaxing": "C, W at 0.8 Å, C at 2.5 Å", "on_the_relaxed_bare_face": "each element's outermost atom lies at a depth of 0.0 Å for C and 0.6 Å for W", "note": "The lattice lengths are the unstrained crystal's, and the bare levels the strained film's.", "bare_work_function_eV": 5.55}, "fit": "6 cells of WC(10-10) on 3 of Co₂B(101), with [1-213] along [1-1-1], in 47.9 Å² and 123 atoms; the film is strained by +1.1% and −4.1% in the plane and +0.9% along its normal", "values": {"work_of_separation_J_per_m2": 4.68, "shortest_distance_across_A": 1.65, "contact_potential_eV": 1.04}, "standard_errors": {}, "definitions": {"work_of_separation_J_per_m2": "The energy to part the interface into two relaxed slabs, with the film still strained.", "shortest_distance_across_A": "The shortest distance between an atom of the substrate and one of the film.", "contact_potential_eV": "The film's work function less the substrate's, on the bare faces that join."}, "search": ["the learned potential PET-MAD, with D3's dispersion, relaxed 32 placings, and has a work of separation of 3.92 J/m² for this one", "Co₂B ends, before relaxing and in one cell of its face, in CoB, Co at 0.5 Å, CoB at 1.7 Å, Co at 2.1 Å", "WC ends, before relaxing and in one cell of its face, in C, W at 0.8 Å, C at 2.5 Å", "the potential has no spin, and was given Ni in place of Co", "in the search, ferromagnetic Co₂B kept its bulk's structure throughout"], "other_endings": [], "bonding": "shortest distance across 1.65 Å (C–B, the film's atom first); contacts within 1.17 times their covalent radii and 0.7 Å of both atoms' shortest: C–B 4.2 per nm² at 1.65 Å, C–Co 18.8 per nm² at 1.87–2.28 Å, W–Co 6.3 per nm² at 2.55–2.71 Å, W–B 2.1 per nm² at 2.71 Å", "structure": {"cell_A": [[4.071, 0.0, 0.0], [-0.754, 11.754, 0.0], [0.0, 0.0, 35.84]], "symbols": "Co B Co Co B Co Co B Co Co B Co Co B Co Co B Co Co B Co Co B Co Co B Co Co B Co Co B Co Co B Co Co B Co Co B Co Co B Co Co B Co Co B Co Co B Co Co B Co Co B Co Co B Co W C W C W C W C W C W C W C W C W C W C W C W C W C W C W C W C W C W C W C W C W C W C W C W C W C W C W C W C W C W C", "substrate_atoms": 63, "positions_from_the_learned_potential_A": [[2.08, 3.62, 6.68], [2.01, 1.52, 6.94], [-0.02, 2.02, 7.21], [2.94, 0.18, 8.29], [0.9, 0.68, 8.55], [1.94, 2.51, 8.81], [3.94, 1.94, 9.89], [0.9, 3.77, 10.16], [1.83, 0.35, 10.42], [1.83, 2.43, 11.5], [3.87, 2.93, 11.76], [3.8, 0.83, 12.02], [1.73, 0.27, 13.11], [2.76, 2.09, 13.37], [0.73, 2.59, 13.63], [3.69, 0.75, 14.71], [1.66, 1.26, 14.97], [2.7, 3.08, 15.24], [0.62, 2.51, 16.32], [0.55, 0.42, 16.58], [2.59, 0.92, 16.84], [3.19, 7.54, 6.68], [3.12, 5.44, 6.94], [1.08, 5.94, 7.21], [-0.02, 4.1, 8.29], [2.01, 4.6, 8.55], [3.05, 6.43, 8.81], [0.97, 5.86, 9.89], [2.01, 7.68, 10.16], [2.94, 4.27, 10.42], [2.94, 6.34, 11.5], [0.9, 6.85, 11.76], [0.84, 4.75, 12.02], [2.83, 4.19, 13.11], [-0.2, 6.01, 13.37], [1.83, 6.51, 13.63], [0.73, 4.67, 14.71], [2.76, 5.17, 14.97], [-0.27, 7.0, 15.24], [1.73, 6.43, 16.32], [1.66, 4.34, 16.58], [3.69, 4.84, 16.84], [0.22, 11.45, 6.68], [0.15, 9.36, 6.94], [2.19, 9.86, 7.21], [1.08, 8.02, 8.29], [3.12, 8.52, 8.55], [0.08, 10.34, 8.81], [2.08, 9.78, 9.89], [3.12, 11.6, 10.16], [-0.02, 8.19, 10.42], [-0.02, 10.26, 11.5], [2.01, 10.77, 11.76], [1.94, 8.67, 12.02], [-0.13, 8.11, 13.11], [0.9, 9.93, 13.37], [2.94, 10.43, 13.63], [1.83, 8.59, 14.71], [-0.2, 9.09, 14.97], [0.84, 10.91, 15.24], [2.83, 10.35, 16.32], [2.76, 8.25, 16.58], [0.73, 8.76, 16.84], [2.85, 3.9, 29.16], [0.81, 3.9, 28.4], [-0.14, 2.92, 26.7], [-0.27, 4.88, 25.83], [2.85, 3.9, 24.14], [0.82, 3.9, 23.29], [-0.13, 2.92, 21.59], [-0.26, 4.87, 20.74], [2.87, 3.9, 19.05], [0.89, 3.87, 18.09], [2.6, 7.82, 29.16], [0.56, 7.82, 28.4], [-0.39, 6.84, 26.7], [-0.52, 8.8, 25.83], [2.6, 7.82, 24.14], [0.57, 7.81, 23.29], [-0.39, 6.83, 21.59], [-0.53, 8.8, 20.76], [2.57, 7.82, 19.04], [0.52, 7.83, 18.43], [0.69, 5.86, 29.16], [2.72, 5.86, 28.4], [1.77, 4.88, 26.7], [1.64, 6.84, 25.83], [0.69, 5.86, 24.14], [2.73, 5.86, 23.29], [1.78, 4.87, 21.59], [1.65, 6.83, 20.76], [0.69, 5.85, 19.03], [2.72, 5.85, 18.26], [2.35, 11.74, 29.16], [0.31, 11.74, 28.4], [-0.64, 10.76, 26.7], [-0.02, 0.96, 25.83], [2.35, 11.74, 24.14], [0.32, 11.73, 23.29], [-0.64, 10.76, 21.61], [0.01, 0.96, 20.75], [2.39, 11.71, 19.06], [1.13, 0.02, 18.16], [0.44, 9.78, 29.16], [2.47, 9.78, 28.4], [1.52, 8.8, 26.7], [1.39, 10.75, 25.83], [0.44, 9.78, 24.14], [2.48, 9.77, 23.29], [1.52, 8.8, 21.6], [1.4, 10.76, 20.76], [0.42, 9.81, 19.08], [2.43, 9.77, 18.22], [0.94, 1.94, 29.16], [2.97, 1.94, 28.4], [2.02, 0.96, 26.7], [1.89, 2.92, 25.83], [0.94, 1.94, 24.14], [2.98, 1.94, 23.29], [2.04, 0.96, 21.6], [1.9, 2.91, 20.75], [0.99, 1.95, 19.02], [3.03, 1.92, 18.37]], "relaxed_positions_A": [[2.08, 3.62, 6.68], [2.01, 1.52, 6.94], [-0.02, 2.02, 7.21], [2.94, 0.18, 8.29], [0.9, 0.68, 8.55], [1.94, 2.51, 8.81], [3.94, 1.94, 9.89], [0.9, 3.77, 10.16], [1.83, 0.35, 10.42], [1.83, 2.43, 11.5], [3.87, 2.93, 11.76], [3.8, 0.83, 12.02], [1.72, 0.28, 13.11], [2.74, 2.08, 13.38], [0.69, 2.59, 13.64], [3.67, 0.74, 14.78], [1.59, 1.28, 14.97], [2.59, 3.08, 15.26], [0.43, 2.51, 16.44], [0.45, 0.33, 16.72], [2.38, 0.95, 16.79], [3.19, 7.54, 6.68], [3.12, 5.44, 6.94], [1.08, 5.94, 7.21], [-0.02, 4.1, 8.29], [2.01, 4.6, 8.55], [3.05, 6.43, 8.81], [0.97, 5.86, 9.89], [2.01, 7.68, 10.16], [2.94, 4.27, 10.42], [2.94, 6.34, 11.5], [0.9, 6.85, 11.76], [0.84, 4.75, 12.02], [2.83, 4.18, 13.12], [-0.19, 5.99, 13.37], [1.85, 6.5, 13.62], [0.78, 4.66, 14.74], [2.8, 5.21, 14.96], [-0.17, 6.98, 15.21], [1.82, 6.43, 16.44], [1.61, 4.28, 16.69], [3.63, 4.87, 16.76], [0.22, 11.45, 6.68], [0.15, 9.36, 6.94], [2.19, 9.86, 7.21], [1.08, 8.02, 8.29], [3.12, 8.52, 8.55], [0.08, 10.34, 8.81], [2.08, 9.78, 9.89], [3.12, 11.6, 10.16], [-0.02, 8.19, 10.42], [-0.02, 10.26, 11.5], [2.01, 10.77, 11.76], [1.94, 8.67, 12.02], [-0.12, 8.11, 13.1], [0.92, 9.94, 13.35], [2.96, 10.45, 13.63], [1.9, 8.58, 14.63], [-0.15, 9.09, 15.04], [0.83, 10.9, 15.22], [2.84, 10.32, 16.4], [2.93, 8.26, 16.38], [0.96, 8.71, 16.76], [2.85, 3.9, 29.11], [0.81, 3.9, 28.36], [-0.14, 2.92, 26.65], [-0.27, 4.88, 25.79], [2.85, 3.9, 24.1], [0.82, 3.9, 23.25], [-0.14, 2.92, 21.56], [-0.26, 4.87, 20.7], [2.87, 3.9, 19.02], [0.85, 3.88, 18.1], [2.6, 7.82, 29.11], [0.56, 7.82, 28.36], [-0.39, 6.84, 26.65], [-0.52, 8.8, 25.79], [2.6, 7.82, 24.1], [0.57, 7.82, 23.25], [-0.39, 6.84, 21.56], [-0.53, 8.8, 20.72], [2.56, 7.82, 19.02], [0.52, 7.84, 18.35], [0.69, 5.86, 29.11], [2.72, 5.86, 28.36], [1.77, 4.88, 26.65], [1.64, 6.84, 25.79], [0.69, 5.86, 24.1], [2.73, 5.86, 23.25], [1.77, 4.88, 21.56], [1.64, 6.84, 20.72], [0.68, 5.86, 19.02], [2.73, 5.86, 18.22], [2.35, 11.74, 29.11], [0.31, 11.74, 28.36], [-0.64, 10.76, 26.65], [-0.02, 0.96, 25.79], [2.35, 11.74, 24.1], [0.32, 11.73, 23.25], [-0.64, 10.76, 21.57], [0.0, 0.96, 20.71], [2.38, 11.72, 19.03], [1.13, 0.04, 18.19], [0.44, 9.78, 29.11], [2.47, 9.78, 28.36], [1.52, 8.8, 26.65], [1.39, 10.76, 25.79], [0.44, 9.78, 24.1], [2.48, 9.77, 23.25], [1.51, 8.8, 21.56], [1.39, 10.76, 20.7], [0.39, 9.79, 19.04], [2.38, 9.76, 18.21], [0.94, 1.94, 29.11], [2.97, 1.94, 28.36], [2.02, 0.96, 26.65], [1.89, 2.92, 25.79], [0.94, 1.94, 24.1], [2.98, 1.94, 23.25], [2.03, 0.96, 21.57], [1.9, 2.92, 20.72], [0.99, 1.94, 19.03], [3.05, 1.94, 18.27]], "largest_force_eV_per_A": 0.068}, "run_times": ["structure search with the learned potential PET-MAD and D3 (123 atoms): 168 s on 16 vCPUs (AMD EPYC).", "r²SCAN+rVV10 relaxation of a slab in our DFT code, 3 runs (60 to 123 atoms): 149 to 2,193 s each on 16 vCPUs (AMD EPYC, Intel Xeon).", "r²SCAN+rVV10 single point of a slab in our DFT code (123 atoms): 1,372 s on 60 vCPUs (Intel Xeon).", "r²SCAN+rVV10 single point of a slab in our DFT code, 2 runs (60 to 63 atoms): 86 to 179 s each on 16 vCPUs (AMD EPYC, Intel Xeon)."]}